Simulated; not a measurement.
{"formula": "ScMg2Sb", "space_group": "P4/mmm", "property": "plasma frequency and Fermi velocity", "method": {"name": "r²SCAN", "program": "The DFT code and BoltzTraP2 26.3.1", "known_error": "In our tests on 28 metals, its plasma frequencies missed the measured ones by 13% in the median and were mostly too high, most of all in the magnets Fe and FeSn, at 1.7 and 2.6 times the measured."}, "notes": ["BoltzTraP2 interpolated the bands from 1344 irreducible k-points. The sums over the Fermi surface are at 300 K, without spin–orbit coupling, averaged over magnetic domains. The plasma frequency is Drude's, unscreened. All electrons are taken to have one mean free path λ, which isn't calculated. Correlations that make electrons heavier are left out.", "These are the figures of the magnetic order that is given, and can change much with that order."], "caution": "The crystal's structure or ground state is in some doubt; see the notes after the results.", "structure": {"cell": {"a": 4.371, "c": 4.538}, "sites": [["Sc", "1a", 0, 0, 0], ["Mg", "2e", 0, 0.5, 0.5], ["Sb", "1c", 0.5, 0.5, 0]], "relaxed_in": "r²SCAN", "starting_structure": "a calculated one from the Alexandria database"}, "values": {"plasma_frequency_eV": 4.14, "rms_fermi_velocity_1e5_m_per_s": 5.27, "resistivity_times_mean_free_path_1e-16_ohm_m2": 16.5, "lowest_plasma_frequency_eV": 3.85, "highest_plasma_frequency_eV": 4.28, "resistivity_times_mean_free_path_along_best_axis_1e-16_ohm_m2": 15.7, "resistivity_times_mean_free_path_along_worst_axis_1e-16_ohm_m2": 18.3}, "ground_state": {"method": "r²SCAN", "program": "dft", "energy_above_hull_meV_per_atom": 148, "magnetic_order": "antiferromagnetic", "kind_of_order_is_decided_in_this_method": false}, "notes_on_the_results": {"notes": ["The plasma frequency is 4.28 eV in the ab plane and 3.85 along c, with a root mean square of 4.14. On their own k-mesh, these sums have 0.51 states per eV and atom at the Fermi level.", "The resistivity times λ is 15.7 × 10⁻¹⁶ Ω m² in the ab plane and 18.3 along c, with a harmonic mean of 16.5.", "The remaining notes are on the crystal's structure and ground state.", "The magnetic order is undecided, since the lowest states are too close to rank with confidence. Only some starts reach its moments, and DFT often gives such a metal moments that the real one lacks, so this one's may not be real."]}, "run_times": {"this_property": ["r²SCAN single point with band energies, 7 runs (8 atoms, 1,458 k-points, spin-polarised): from 19 s (bands at 84 k-points) to 1.7 min (bands at 1,344 k-points) on 16 vCPUs, summing to 6.6 min.", "BoltzTraP2, band interpolation and Boltzmann transport, 4 runs (8 atoms): from 6 s (8 bands, 84 irreducible k-points) to 18 s (10 bands, 1,344 irreducible k-points) on 4 vCPUs (AMD EPYC), summing to 39 s.", "Together these used 1.8 vCPU-hours."]}}